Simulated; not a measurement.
{"formula": "CuAlGeS4", "space_group": "I-4", "property": "point defect", "of": {"defect": "interstitial H"}, "method": {"name": "HSE06 supercell at one k-point, with the atoms held where r²SCAN left them after a search in PBEsol, and corrected for its size", "program": "VASP 6.6.1, with our DFT code for the band gap and the permittivities, and pydefect 0.10.1 for the correction", "known_error": "Hydrogen's levels were 0.09 eV from measured ones on average in eight semiconductors."}, "notes": ["Charges from +1 to −1 were calculated, in a supercell of 56 atoms whose images lie 10.7 Å apart. There, at one mean-value k-point, away from Γ, VASP relaxed eleven defect structures with PBEsol, and then, with r²SCAN, the best at each charge that the defect held. A relaxation stops, often at its first step in the second functional, once it is predicted to gain under 4 meV more in the first or 8 meV in the second, and that gain is counted. One that runs out of steps may have up to 50 meV left. The size correction (after Kumagai and Oba) uses a static permittivity of 7.8 to 9.2 by axis.", "Only its likeliest places were calculated, so a lower one may have been missed. Only the nearest neighbours are listed, so longer bonds may be left out.", "The remaining notes are on the crystal's structure and ground state.", "r²SCAN puts Cu's and Ag's filled d levels too high, so such a compound's gap is typically 0.6 to 1.1 eV too narrow, and can close."], "caution": "Some of these results are doubtful; see the notes after them.", "structure": {"cell": {"a": 5.338, "c": 10.031}, "sites": [["Cu", "2a", 0, 0, 0], ["Al", "2b", 0, 0, 0.5], ["Ge", "2c", 0, 0.5, 0.25], ["S", "8g", 0.2452, 0.2498, 0.3719]], "relaxed_in": "r²SCAN", "starting_structure": "a calculated one, made by putting other elements into a structure from the Materials Project or the Crystallography Open Database and relaxing it with the learned potential PET-OMat"}, "values": {"host_band_gap_eV": 2.97, "stable_charges": [1, -1], "transition_levels": [{"charges": "+1/-1", "above_valence_band_eV": 1.97, "below_conduction_band_eV": 1.0}]}, "ground_state": {"method": "r²SCAN", "program": "our DFT code", "energy_above_hull_meV_per_atom": 0, "magnetic_order": "none"}, "notes_on_the_results": {"notes": ["VASP then ran HSE06 on three of the defect's structures and on the perfect cell, with the atoms held. Those are the states that were stable in r²SCAN or might become so, and the hybrid hasn't tested any other charge. The valence-band top is the perfect cell's highest level, moved by r²SCAN's step from its k-point to the true top, and the gap of 3.0 eV is HSE06's by our DFT code.", "As the Fermi level rises through the gap, the defect's charge goes from +1 to −1. (+1/−1) lies 1.97 eV above the valence-band top and 1.00 eV below the conduction-band bottom. It takes more than one electron at once (negative U), and there the charge 0 lies 0.21 eV higher.", "Counting from the valence-band top, the study from r²SCAN's energies, in the same gap, has (+1/−1) at 1.91 eV.", "At a charge of +1, it has 1 S at 1.37 Å. At a charge of −1, it has 1 Ge at 1.64 Å and 1 Al at 1.92 Å.", "HSE06 often makes so wide a gap too narrow, by a few tenths of an eV or, in the widest, by over 2 eV, so levels may lie further from one edge or both than is given, and one just inside the true gap may be missed."]}, "run_times": {"this_property": ["Our DFT code, r²SCAN single point (7 atoms, 75 k-points): 5 s on 4 vCPUs (AMD EPYC).", "Our DFT code, HSE06 single point with band energies (7 atoms, 75 k-points, bands at 5 k-points): 46 s on 16 vCPUs (AMD EPYC).", "Our DFT code, r²SCAN single point with band energies (7 atoms, 128 k-points, bands at 4 k-points): 8 s on 4 vCPUs (Intel Xeon).", "Our DFT code, r²SCAN DFPT Γ-point phonons, permittivity and Born charges with their ground state (7 atoms, 5×5×5 k-mesh, further k-points of its own for the field's response): 20 s on 16 vCPUs (AMD EPYC).", "pydefect, finite-size charge corrections, 13 runs: 2 to 3 s each on 4 vCPUs (AMD EPYC), summing to 30 s.", "Its runs, timed or not, include those on the perfect crystal, and the semilocal search for the defect's structures."]}}